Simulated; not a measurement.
{"series": "the step Si–Si + HCl → Si–Cl + H–Si, at the O vacancy of amorphous SiO₂ in a stack of SiO₂ on strained Si₀.₇₅Ge₀.₂₅(001), by its depth at interface 1, strained Si₀.₇₅Ge₀.₂₅(001) under SiO₂", "what_changes": "its depth, and with it the local bonds and strain, which differ from site to site", "about": "These values are gathered from the members' own records, and the series may have further members that aren't given here. A pair of members is compared in the methods that have both. The methods disagree on it if two put it in opposite orders, each by more than any stated margin, and it's otherwise too close to tell if one is within that margin. Signs are counted likewise. A percentage is null where the mean size is within the margin. Agreement between methods doesn't show that they're right.", "quantities": [{"quantity": "the barrier from the start, in eV", "methods_and_checks": ["Plane-wave PAW DFT, with waves that fade out about a cutoff of 510 eV and end at 561, the one k-point (¼, ¼, ¼) and 0.01 eV of Gaussian smearing. A learned potential proposed each route, and r²SCAN and HSE06 each relaxed its ends and its elastic band, unless a member's note says otherwise. The other hybrids are single points on HSE06's path, and the other functionals on r²SCAN's. Each member has its own lowest route, so the partner atoms can differ, as well as what the series changes. A route has a start and an end. Each is this route's own local minimum, with the reactants or the products side by side, and their lowest form can lie well under it. A site alone was relaxed once from the clean stack's structure, with no search for lower forms. Against 10 measured activation energies of H₂'s reaction with dangling bonds and of the H's loss, with zero-point terms, HSE06 was 0.35 eV off on average (16% of their size). That missed our marks, but beat predicting no change between like cases. The others' mean misses were: HISS 0.36 eV (17%), r²SCAN 0.39 eV (18%). At the Si and Ge of a channel, its barriers counted from H₂ in the gas were on average 0.33 eV too low (21%), and its energies to free an H atom 0.48 eV too high (18%). Some of the measured barriers count from H₂ dissolved in the oxide, which could move that first error by 0.1 eV (6%) either way. Those are all in Si, SiGe, SiC or SiO₂, and no other material's, passivant's or step's energy was checked. On SiO₂ on strained Si₀.₇₅Ge₀.₂₅(001): The disorder of so small a cell leaves a built-in field of about 0.5 V/nm in the film, in HSE06, which shifts its levels with depth. The alloy's order has two planes of pure Si and two of half Ge in turn, which a trend with depth will follow. The three planes beside interface 2 have no Ge."], "members": [{"member": "at a depth of -0.9 Å (O208, which was bonded to two O, one Ge and one Si)", "note": "In HSE06 the path passes a well of at least 0.41 eV, so it is more than one step, and only one of its tops was climbed. In r²SCAN the program warned that an end may lie above its minimum, which would make the barrier from it too low. In r²SCAN the path passes a well of at least 0.37 eV, so it is more than one step, and only one of its tops was climbed.", "HSE06": 0.66, "HISS": 0.75, "r²SCAN": 0.52, "r²SCAN+rVV10": 0.52, "RPBE": 0.61}, {"member": "at a depth of 2.0 Å (O200, which was bonded to four O)", "note": "In HSE06 and r²SCAN an atom over 5 Å away moves by over 0.4 Å between the ends, so the energies may include a change in the stack itself.", "HSE06": 1.06, "HISS": 1.14, "r²SCAN": 0.93, "r²SCAN+rVV10": 0.93, "RPBE": 1.02}, {"member": "at a depth of 5.7 Å (O153, which was bonded to four O)", "note": "In HSE06 and r²SCAN the program warned that an end may lie above its minimum, which would make the barrier from it too low. In HSE06 and r²SCAN an atom over 5 Å away moves by over 0.4 Å between the ends, so the energies may include a change in the stack itself. In HSE06 the path passes a well of at least 0.64 eV, so it is more than one step, and only one of its tops was climbed. In r²SCAN the path passes a well of at least 0.56 eV, so it is more than one step, and only one of its tops was climbed. In r²SCAN another route's start, with the reactants placed otherwise, lies 0.05 eV under this one's, so the barrier from there is that much higher.", "HSE06": 1.39, "HISS": 1.43, "r²SCAN": 1.31, "r²SCAN+rVV10": 1.33, "RPBE": 1.49}], "agreement": {"margin": 0.05, "all methods": {"on_each_member's_sign": {"agree": 3, "disagree": 0}, "on_each_pair's_order": {"agree": 3, "disagree": 0}}, "HISS against HSE06": {"on_each_member's_sign": {"agree": 3, "disagree": 0}, "on_each_pair's_order": {"agree": 3, "disagree": 0}, "mean_difference": 0.07, "mean_absolute_difference_as_percent_of_the_mean_size": 6.8, "mean_absolute_difference_in_changes_between_members_as_percent_of_their_mean_size": 6.8}, "r²SCAN against HSE06": {"on_each_member's_sign": {"agree": 3, "disagree": 0}, "on_each_pair's_order": {"agree": 3, "disagree": 0}, "mean_difference": -0.117, "mean_absolute_difference_as_percent_of_the_mean_size": 11.3, "mean_absolute_difference_in_changes_between_members_as_percent_of_their_mean_size": 8.2}, "r²SCAN+rVV10 against HSE06": {"on_each_member's_sign": {"agree": 3, "disagree": 0}, "on_each_pair's_order": {"agree": 3, "disagree": 0}, "mean_difference": -0.11, "mean_absolute_difference_as_percent_of_the_mean_size": 10.6, "mean_absolute_difference_in_changes_between_members_as_percent_of_their_mean_size": 11.0}, "RPBE against HSE06": {"on_each_member's_sign": {"agree": 3, "disagree": 0}, "on_each_pair's_order": {"agree": 3, "disagree": 0}, "mean_difference": 0.00333, "mean_absolute_difference_as_percent_of_the_mean_size": 6.1, "mean_absolute_difference_in_changes_between_members_as_percent_of_their_mean_size": 20.5}}}, {"quantity": "the reverse barrier, in eV", "methods_and_checks": ["Plane-wave PAW DFT, with waves that fade out about a cutoff of 510 eV and end at 561, the one k-point (¼, ¼, ¼) and 0.01 eV of Gaussian smearing. A learned potential proposed each route, and r²SCAN and HSE06 each relaxed its ends and its elastic band, unless a member's note says otherwise. The other hybrids are single points on HSE06's path, and the other functionals on r²SCAN's. Each member has its own lowest route, so the partner atoms can differ, as well as what the series changes. A route has a start and an end. Each is this route's own local minimum, with the reactants or the products side by side, and their lowest form can lie well under it. A site alone was relaxed once from the clean stack's structure, with no search for lower forms. Against 10 measured activation energies of H₂'s reaction with dangling bonds and of the H's loss, with zero-point terms, HSE06 was 0.35 eV off on average (16% of their size). That missed our marks, but beat predicting no change between like cases. The others' mean misses were: HISS 0.36 eV (17%), r²SCAN 0.39 eV (18%). At the Si and Ge of a channel, its barriers counted from H₂ in the gas were on average 0.33 eV too low (21%), and its energies to free an H atom 0.48 eV too high (18%). Some of the measured barriers count from H₂ dissolved in the oxide, which could move that first error by 0.1 eV (6%) either way. Those are all in Si, SiGe, SiC or SiO₂, and no other material's, passivant's or step's energy was checked. On SiO₂ on strained Si₀.₇₅Ge₀.₂₅(001): The disorder of so small a cell leaves a built-in field of about 0.5 V/nm in the film, in HSE06, which shifts its levels with depth. The alloy's order has two planes of pure Si and two of half Ge in turn, which a trend with depth will follow. The three planes beside interface 2 have no Ge."], "members": [{"member": "at a depth of -0.9 Å (O208, which was bonded to two O, one Ge and one Si)", "note": "In HSE06 the path passes a well of at least 0.41 eV, so it is more than one step, and only one of its tops was climbed. In r²SCAN the program warned that an end may lie above its minimum, which would make the barrier from it too low. In r²SCAN the path passes a well of at least 0.37 eV, so it is more than one step, and only one of its tops was climbed.", "HSE06": 1.79, "HISS": 2.0, "r²SCAN": 1.68, "r²SCAN+rVV10": 1.66, "RPBE": 1.46}, {"member": "at a depth of 2.0 Å (O200, which was bonded to four O)", "note": "In HSE06 and r²SCAN an atom over 5 Å away moves by over 0.4 Å between the ends, so the energies may include a change in the stack itself.", "HSE06": 2.42, "HISS": 2.76, "r²SCAN": 2.26, "r²SCAN+rVV10": 2.22, "RPBE": 1.89}, {"member": "at a depth of 5.7 Å (O153, which was bonded to four O)", "note": "In HSE06 and r²SCAN the program warned that an end may lie above its minimum, which would make the barrier from it too low. In HSE06 and r²SCAN an atom over 5 Å away moves by over 0.4 Å between the ends, so the energies may include a change in the stack itself. In HSE06 the path passes a well of at least 0.64 eV, so it is more than one step, and only one of its tops was climbed. In r²SCAN the path passes a well of at least 0.56 eV, so it is more than one step, and only one of its tops was climbed. In r²SCAN another route's start, with the reactants placed otherwise, lies 0.05 eV under this one's, so the barrier from there is that much higher.", "HSE06": 2.81, "HISS": 3.13, "r²SCAN": 2.67, "r²SCAN+rVV10": 2.64, "RPBE": 2.34}], "agreement": {"margin": 0.05, "all methods": {"on_each_member's_sign": {"agree": 3, "disagree": 0}, "on_each_pair's_order": {"agree": 3, "disagree": 0}}, "HISS against HSE06": {"on_each_member's_sign": {"agree": 3, "disagree": 0}, "on_each_pair's_order": {"agree": 3, "disagree": 0}, "mean_difference": 0.29, "mean_absolute_difference_as_percent_of_the_mean_size": 12.4, "mean_absolute_difference_in_changes_between_members_as_percent_of_their_mean_size": 12.7}, "r²SCAN against HSE06": {"on_each_member's_sign": {"agree": 3, "disagree": 0}, "on_each_pair's_order": {"agree": 3, "disagree": 0}, "mean_difference": -0.137, "mean_absolute_difference_as_percent_of_the_mean_size": 5.8, "mean_absolute_difference_in_changes_between_members_as_percent_of_their_mean_size": 4.9}, "r²SCAN+rVV10 against HSE06": {"on_each_member's_sign": {"agree": 3, "disagree": 0}, "on_each_pair's_order": {"agree": 3, "disagree": 0}, "mean_difference": -0.167, "mean_absolute_difference_as_percent_of_the_mean_size": 7.1, "mean_absolute_difference_in_changes_between_members_as_percent_of_their_mean_size": 6.9}, "RPBE against HSE06": {"on_each_member's_sign": {"agree": 3, "disagree": 0}, "on_each_pair's_order": {"agree": 3, "disagree": 0}, "mean_difference": -0.443, "mean_absolute_difference_as_percent_of_the_mean_size": 18.9, "mean_absolute_difference_in_changes_between_members_as_percent_of_their_mean_size": 19.6}}}, {"quantity": "the reaction energy, in eV", "methods_and_checks": ["Plane-wave PAW DFT, with waves that fade out about a cutoff of 510 eV and end at 561, the one k-point (¼, ¼, ¼) and 0.01 eV of Gaussian smearing. A learned potential proposed each route, and r²SCAN and HSE06 each relaxed its ends and its elastic band, unless a member's note says otherwise. The other hybrids are single points on HSE06's path, and the other functionals on r²SCAN's. Each member has its own lowest route, so the partner atoms can differ, as well as what the series changes. A route has a start and an end. Each is this route's own local minimum, with the reactants or the products side by side, and their lowest form can lie well under it. A site alone was relaxed once from the clean stack's structure, with no search for lower forms. Against 10 measured activation energies of H₂'s reaction with dangling bonds and of the H's loss, with zero-point terms, HSE06 was 0.35 eV off on average (16% of their size). That missed our marks, but beat predicting no change between like cases. The others' mean misses were: HISS 0.36 eV (17%), r²SCAN 0.39 eV (18%). At the Si and Ge of a channel, its barriers counted from H₂ in the gas were on average 0.33 eV too low (21%), and its energies to free an H atom 0.48 eV too high (18%). Some of the measured barriers count from H₂ dissolved in the oxide, which could move that first error by 0.1 eV (6%) either way. Those are all in Si, SiGe, SiC or SiO₂, and no other material's, passivant's or step's energy was checked. On SiO₂ on strained Si₀.₇₅Ge₀.₂₅(001): The disorder of so small a cell leaves a built-in field of about 0.5 V/nm in the film, in HSE06, which shifts its levels with depth. The alloy's order has two planes of pure Si and two of half Ge in turn, which a trend with depth will follow. The three planes beside interface 2 have no Ge."], "members": [{"member": "at a depth of -0.9 Å (O208, which was bonded to two O, one Ge and one Si)", "note": "In HSE06 the path passes a well of at least 0.41 eV, so it is more than one step, and only one of its tops was climbed. In r²SCAN the program warned that an end may lie above its minimum, which would make the barrier from it too low. In r²SCAN the path passes a well of at least 0.37 eV, so it is more than one step, and only one of its tops was climbed.", "HSE06": -1.14, "HISS": -1.25, "r²SCAN": -1.15, "r²SCAN+rVV10": -1.14, "RPBE": -0.85}, {"member": "at a depth of 2.0 Å (O200, which was bonded to four O)", "note": "In HSE06 and r²SCAN an atom over 5 Å away moves by over 0.4 Å between the ends, so the energies may include a change in the stack itself.", "HSE06": -1.36, "HISS": -1.62, "r²SCAN": -1.34, "r²SCAN+rVV10": -1.28, "RPBE": -0.87}, {"member": "at a depth of 5.7 Å (O153, which was bonded to four O)", "note": "In HSE06 and r²SCAN the program warned that an end may lie above its minimum, which would make the barrier from it too low. In HSE06 and r²SCAN an atom over 5 Å away moves by over 0.4 Å between the ends, so the energies may include a change in the stack itself. In HSE06 the path passes a well of at least 0.64 eV, so it is more than one step, and only one of its tops was climbed. In r²SCAN the path passes a well of at least 0.56 eV, so it is more than one step, and only one of its tops was climbed. In r²SCAN another route's start, with the reactants placed otherwise, lies 0.05 eV under this one's, so the barrier from there is that much higher.", "HSE06": -1.41, "HISS": -1.69, "r²SCAN": -1.36, "r²SCAN+rVV10": -1.31, "RPBE": -0.85}], "agreement": {"margin": 0.05, "all methods": {"on_each_member's_sign": {"agree": 3, "disagree": 0}, "on_each_pair's_order": {"agree": 0, "disagree": 0, "too_close_to_tell": 3}}, "HISS against HSE06": {"on_each_member's_sign": {"agree": 3, "disagree": 0}, "on_each_pair's_order": {"agree": 2, "disagree": 0, "too_close_to_tell": 1}, "mean_difference": -0.217, "mean_absolute_difference_as_percent_of_the_mean_size": 16.6, "mean_absolute_difference_in_changes_between_members_as_percent_of_their_mean_size": 63.0}, "r²SCAN against HSE06": {"on_each_member's_sign": {"agree": 3, "disagree": 0}, "on_each_pair's_order": {"agree": 2, "disagree": 0, "too_close_to_tell": 1}, "mean_difference": 0.02, "mean_absolute_difference_as_percent_of_the_mean_size": 2.0, "mean_absolute_difference_in_changes_between_members_as_percent_of_their_mean_size": 22.2}, "r²SCAN+rVV10 against HSE06": {"on_each_member's_sign": {"agree": 3, "disagree": 0}, "on_each_pair's_order": {"agree": 2, "disagree": 0, "too_close_to_tell": 1}, "mean_difference": 0.06, "mean_absolute_difference_as_percent_of_the_mean_size": 4.6, "mean_absolute_difference_in_changes_between_members_as_percent_of_their_mean_size": 37.0}, "RPBE against HSE06": {"on_each_member's_sign": {"agree": 3, "disagree": 0}, "on_each_pair's_order": {"agree": 0, "disagree": 0, "too_close_to_tell": 3}, "mean_difference": 0.447, "mean_absolute_difference_as_percent_of_the_mean_size": 34.3, "mean_absolute_difference_in_changes_between_members_as_percent_of_their_mean_size": 100.0}}}, {"quantity": "the top's height over the separated reactants, with the site neutral, any molecule in the gas and any carrier at the band edge of Si₀.₇₅Ge₀.₂₅, in eV", "methods_and_checks": ["Plane-wave PAW DFT, with waves that fade out about a cutoff of 510 eV and end at 561, the one k-point (¼, ¼, ¼) and 0.01 eV of Gaussian smearing. A learned potential proposed each route, and r²SCAN and HSE06 each relaxed its ends and its elastic band, unless a member's note says otherwise. The other hybrids are single points on HSE06's path, and the other functionals on r²SCAN's. Each member has its own lowest route, so the partner atoms can differ, as well as what the series changes. A route has a start and an end. Each is this route's own local minimum, with the reactants or the products side by side, and their lowest form can lie well under it. A site alone was relaxed once from the clean stack's structure, with no search for lower forms. Against 10 measured activation energies of H₂'s reaction with dangling bonds and of the H's loss, with zero-point terms, HSE06 was 0.35 eV off on average (16% of their size). That missed our marks, but beat predicting no change between like cases. The others' mean misses were: HISS 0.36 eV (17%), r²SCAN 0.39 eV (18%). At the Si and Ge of a channel, its barriers counted from H₂ in the gas were on average 0.33 eV too low (21%), and its energies to free an H atom 0.48 eV too high (18%). Some of the measured barriers count from H₂ dissolved in the oxide, which could move that first error by 0.1 eV (6%) either way. Those are all in Si, SiGe, SiC or SiO₂, and no other material's, passivant's or step's energy was checked. On SiO₂ on strained Si₀.₇₅Ge₀.₂₅(001): The disorder of so small a cell leaves a built-in field of about 0.5 V/nm in the film, in HSE06, which shifts its levels with depth. The alloy's order has two planes of pure Si and two of half Ge in turn, which a trend with depth will follow. The three planes beside interface 2 have no Ge."], "members": [{"member": "at a depth of -0.9 Å (O208, which was bonded to two O, one Ge and one Si)", "note": "In HSE06 the path passes a well of at least 0.41 eV, so it is more than one step, and only one of its tops was climbed. In r²SCAN the program warned that an end may lie above its minimum, which would make the barrier from it too low. In r²SCAN the path passes a well of at least 0.37 eV, so it is more than one step, and only one of its tops was climbed.", "HSE06": 1.42, "HISS": 1.4, "r²SCAN": 1.05, "r²SCAN+rVV10": 0.78, "RPBE": 1.92}, {"member": "at a depth of 2.0 Å (O200, which was bonded to four O)", "note": "In HSE06 and r²SCAN an atom over 5 Å away moves by over 0.4 Å between the ends, so the energies may include a change in the stack itself.", "HSE06": 1.99, "HISS": 2.0, "r²SCAN": 1.63, "r²SCAN+rVV10": 1.34, "RPBE": 2.46}, {"member": "at a depth of 5.7 Å (O153, which was bonded to four O)", "note": "In HSE06 and r²SCAN the program warned that an end may lie above its minimum, which would make the barrier from it too low. In HSE06 and r²SCAN an atom over 5 Å away moves by over 0.4 Å between the ends, so the energies may include a change in the stack itself. In HSE06 the path passes a well of at least 0.64 eV, so it is more than one step, and only one of its tops was climbed. In r²SCAN the path passes a well of at least 0.56 eV, so it is more than one step, and only one of its tops was climbed. In r²SCAN another route's start, with the reactants placed otherwise, lies 0.05 eV under this one's, so the barrier from there is that much higher.", "HSE06": 1.71, "HISS": 1.68, "r²SCAN": 1.36, "r²SCAN+rVV10": 1.1, "RPBE": 2.25}], "agreement": {"margin": 0.05, "all methods": {"on_each_member's_sign": {"agree": 3, "disagree": 0}, "on_each_pair's_order": {"agree": 3, "disagree": 0}}, "HISS against HSE06": {"on_each_member's_sign": {"agree": 3, "disagree": 0}, "on_each_pair's_order": {"agree": 3, "disagree": 0}, "mean_difference": -0.0133, "mean_absolute_difference_as_percent_of_the_mean_size": 1.2, "mean_absolute_difference_in_changes_between_members_as_percent_of_their_mean_size": 7.0}, "r²SCAN against HSE06": {"on_each_member's_sign": {"agree": 3, "disagree": 0}, "on_each_pair's_order": {"agree": 3, "disagree": 0}, "mean_difference": -0.36, "mean_absolute_difference_as_percent_of_the_mean_size": 21.1, "mean_absolute_difference_in_changes_between_members_as_percent_of_their_mean_size": 3.5}, "r²SCAN+rVV10 against HSE06": {"on_each_member's_sign": {"agree": 3, "disagree": 0}, "on_each_pair's_order": {"agree": 3, "disagree": 0}, "mean_difference": -0.633, "mean_absolute_difference_as_percent_of_the_mean_size": 37.1, "mean_absolute_difference_in_changes_between_members_as_percent_of_their_mean_size": 7.0}, "RPBE against HSE06": {"on_each_member's_sign": {"agree": 3, "disagree": 0}, "on_each_pair's_order": {"agree": 3, "disagree": 0}, "mean_difference": 0.503, "mean_absolute_difference_as_percent_of_the_mean_size": 29.5, "mean_absolute_difference_in_changes_between_members_as_percent_of_their_mean_size": 12.3}}}]}